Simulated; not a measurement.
{"formula": "SrPd6Ga12", "space_group": "R-3m", "property": "electric field gradients and quadrupole couplings", "method": {"name": "r²SCAN", "program": "our DFT code", "known_error": "In our tests on 74 crystals, 83 quadrupole couplings of various elements lay typically 10% from the measured ones, and within 25% four times in five, though small ones can be far off."}, "notes": ["The gradients are for atoms at rest. Vzz is the tensor's principal value of largest size. A coupling is the size of eQVzz/h, for the isotope's tabulated quadrupole moment Q (Stone, IAEA, INDC(NDS)-0833, 2021). A site's number counts its element's sites in the structure's order.", "The gradient at Pd is what is left of large parts that cancel. In our repeats of gradients over 0.3 × 10²¹ V/m² that passed our other checks, our DFT code's and VASP's sizes differed by over a quarter at 3 of 36 sites of Pd and 12 of 55 of Pt."], "caution": "Some of these results are doubtful; see the notes after them.", "structure": {"cell": {"a": 11.261, "c": 8.956}, "sites": [["Sr", "3a", 0, 0, 0], ["Pd", "18h", 0.1424, 0.8576, 0.5695], ["Ga", "18g", 0.3895, 0, 0.5], ["Ga", "18h", 0.0847, 0.9153, 0.316]], "relaxed_in": "r²SCAN", "starting_structure": "a calculated one from the Alexandria database"}, "values": {"sites": {"Sr": {"Vzz_1e21_V_per_m2": -3.0, "asymmetry": 0.0, "isotope": "87Sr", "quadrupole_coupling_size_MHz": 22.1, "highest_NQR_line_MHz": 3.68}, "Pd": {"Vzz_1e21_V_per_m2": 0.95, "asymmetry": 0.62, "isotope": "105Pd", "quadrupole_coupling_size_MHz": 15.2, "highest_NQR_line_MHz": 4.28}, "Ga1": {"Vzz_1e21_V_per_m2": -7.04, "asymmetry": 0.36, "Vzz_axis": "at right angles to c (towards a neighbouring Ga)", "isotope": "69Ga", "quadrupole_coupling_size_MHz": 29.1, "highest_NQR_line_MHz": 14.9}, "Ga2": {"Vzz_1e21_V_per_m2": 5.16, "asymmetry": 0.34, "Vzz_axis": "at right angles to c", "isotope": "69Ga", "quadrupole_coupling_size_MHz": 21.3, "highest_NQR_line_MHz": 10.9}}}, "ground_state": {"method": "r²SCAN", "program": "our DFT code", "energy_above_hull_meV_per_atom": 48, "magnetic_order": "none"}, "notes_on_the_results": {"notes": ["By Löwdin's projections, Ga1's p orbital along the axis of Vzz holds 0.78 electrons, and the two across it 0.67 each on average; Ga2's p orbital along the axis of Vzz holds 0.60 electrons, and the two across it 0.73 each on average. These counts move charge from anions to cations, so they compare only between sites with like neighbours, and to about 0.03 electron. In our tests an imbalance of under 0.2 electron followed the gradient poorly.", "At Sr and Pd, a coarser mesh of k-points may change the gradient by up to a quarter, or by 0.04 × 10²¹ V/m² where it is small."]}, "run_times": {"this_property": ["Our DFT code, r²SCAN single point with electric field gradients, 2 runs (19 atoms): 20 s (7×7×7 k-mesh) and 41 s (9×9×9 k-mesh) on 16 vCPUs (Intel Xeon).", "Our DFT code, r²SCAN single point (19 atoms, 7×7×7 k-mesh): 57 s on 16 vCPUs (Intel Xeon).", "Together these used 31 vCPU-minutes."]}}